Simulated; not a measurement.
{"formula": "BeCoSi2O6", "space_group": "Ibam", "property": "magnetic ground state among collinear orders", "method": {"name": "r²SCAN+U (U = 2.3 eV on Co)", "program": "dft", "known_error": "On oxides and halides with a U in our tests, it told rightly whether a magnet has a net moment or is an antiferromagnet in 158 of 184, missed measured ordered moments by 0.3 μB on average, and gave an order to 10 of 11 that really have none. Its competing phases and elements may have used any of our builds. Put on one zero, their energies agreed within 0.13 meV per atom in nine of ten, but about one magnetic run in fifty ended in another state."}, "notes": ["The moments are spins alone, and a site's is that within a sphere whose radius is about 0.4 of its atom's shortest bond.", "A label such as O2 counts that element's sites, in the structure's order.", "In our tests on oxides, the gap in r²SCAN with a U missed measured ones by 0.5 eV on average, and was about as often too wide as too narrow."], "caution": "Some of these results are doubtful; see the notes after them.", "structure": {"cell": {"a": 5.194, "b": 10.642, "c": 8.894}, "sites": [["Be", "4a", 0, 0, 0.25], ["Co", "4b", 0.5, 0, 0.25], ["Si", "8j", 0.2281, 0.1652, 0], ["O", "8j", 0.0175, 0.2769, 0], ["O", "16k", 0.2039, 0.0809, 0.1504]], "relaxed_in": "r²SCAN+U (U = 2.3 eV on Co)", "starting_structure": "a calculated one from the Alexandria database"}, "values": {"magnetic_order": "antiferromagnetic", "kind_of_order_is_decided_in_this_method": true, "net_moment_μB_per_formula_unit": 0.0, "site_moments_μB": {"Co": [2.54, -2.54], "O2": [0.04, -0.04]}, "list_of_orders": [{"order": "spins opposed in all of the Co–Co pairs at 4.45 Å, none at 5.19 Å and none at 5.92 Å", "energy_meV_per_magnetic_atom": -2.0}, {"order": "the ground state's order (spins opposed in all of the Co–Co pairs at 4.45 Å, none at 5.19 Å and all at 5.92 Å)", "energy_meV_per_magnetic_atom": -2.0}, {"order": "spins opposed in all of the Co–Co pairs at 4.45 Å, all at 5.19 Å and half at 5.92 Å", "energy_meV_per_magnetic_atom": -1.8}, {"order": "spins opposed in half of the Co–Co pairs at 4.45 Å, none at 5.19 Å and half at 5.92 Å", "energy_meV_per_magnetic_atom": -1.0}, {"order": "parallel spins", "energy_meV_per_magnetic_atom": 0}]}, "ground_state": {"method": "r²SCAN+U", "program": "dft", "energy_above_hull_meV_per_atom": 16}, "notes_on_the_results": {"notes": ["By their coarse meshes of k-points, the list's energies can be several meV off.", "Spins are opposed in all of the Co–Co pairs at 4.45 Å and in none at 5.19 Å. The spins form alternating (011) layers, 3.4 Å apart.", "This is the lowest state found from nine collinear starts. The list's distances and energies, per Co, are from rougher runs with fewer k-points, on the structure relaxed from parallel spins. With the full k-points, and relaxed only where that promised a gain, this state lies 2.0 meV per Co below parallel spins. Relaxing this order promised next to no gain, so its structure is the one to which the parallel start relaxed. The order that is lowest in the list has no final run to set against this one, so the pattern of the opposed spins is in doubt. The list leaves out further states, from −0.8 up.", "The electrons with a U may settle in several states, and this is the lowest that a search found in this cell."]}}